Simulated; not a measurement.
{"formula": "NbCoB", "space_group": "Pnma", "property": "Bader charges", "method": {"name": "r²SCAN, with Bader's analysis of the density", "program": "our DFT code", "known_error": "In our tests on over 100 crystals, our DFT code's and VASP's mean charges of an element differed by 0.01 e in the median, and by about 0.3 e at most, in perchlorates, where our DFT code's match a calculation with all the electrons."}, "notes": ["A Bader charge is not an oxidation state: in a salt it's usually smaller, and in an alloy it also counts how the atoms share the space.", "Our own script averages the atoms' charges, and gives any maximum of the density on a bond between two like atoms of a non-metal or metalloid to those atoms.", "Electrons between the atoms, as in an electride, count as an atom's unless the density has a maximum there.", "The remaining notes are on the crystal's structure and ground state.", "r²SCAN puts the magnetic metals Cr, Fe and Co too low in energy beside many of their compounds, so one that has been made can seem unstable, most of all where that element is among its competing phases."], "caution": "The crystal's structure or ground state is in some doubt; see the notes after the results.", "values": {"mean_charges_e": {"Nb": 1.34, "Co": -0.32, "B": -1.01}, "mean_basin_volumes_Å3": {"Nb": 12.0, "Co": 10.8, "B": 9.7}}, "structure": {"cell": {"a": 5.809, "b": 3.331, "c": 6.728}, "sites": [["Nb", "4c", 0.023, 0.25, 0.1821], ["Co", "4c", 0.1428, 0.25, 0.5602], ["B", "4c", 0.2752, 0.25, 0.8819]], "relaxed_in": "r²SCAN", "starting_structure": "a calculated one from the Open Quantum Materials Database"}, "ground_state": {"method": "r²SCAN", "program": "our DFT code", "energy_above_hull_meV_per_atom": 47, "magnetic_order": "ferromagnetic", "kind_of_order_is_decided_in_this_method": false}, "notes_on_the_results": {"notes": ["The remaining notes are on the crystal's structure and ground state.", "Another structure of this formula, one built by analogy with a form of NbFeB, in space group P-62m, lies 38 meV per atom below the crystal.", "The magnetic order is undecided, since the lowest states are too close to rank with confidence. DFT often gives a metal weak moments that the real one lacks, so this one's may not be real."]}, "run_times": {"this_property": ["Our DFT code, r²SCAN single point with Bader charges (12 atoms, 660 k-points, spin-polarised): 44 s on 16 vCPUs (Intel Xeon)."]}}